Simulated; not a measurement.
{"material": "amorphous Ta₀.₈Tb₀.₂O₂.₃ on 4H-SiC", "family": "amorphous insulators on GaN and silicon carbide", "design": {"channel": "4H-SiC", "host": "Ta", "guest": "Tb", "share": 0.2, "nitrogen": 0}, "what": "one periodic stack of amorphous Ta₀.₈Tb₀.₂O₂.₃ and 4H-SiC(0001), with two interfaces", "formula": "Ta24Tb6C120H24O81Si120", "method": "Quenched from the melt with the learned potential PET-MAD, and partly relaxed in r²SCAN (our DFT code) with the channel's inner planes held. The barriers use this stack's line-up, HSE06 edges for the channel, and dielectric-dependent PBE0 edges for the vibrating glass. The channel is two mirrored halves, whose backs are capped with hydrogen and face each other across a gap.", "check_against_measurements": {"summary": "Barriers for holes were compared with 18 photoemission values from three groups, mostly of simple oxides on GaN. A change of insulator within one group's values was 0.63 eV off, against 1.03 eV for predicting no change, but among the metal oxides alone it was hardly better than predicting no change. Barriers for electrons failed the same check (1.6 eV off, no better than no change), and oxynitrides, the interface's own dipole and the other properties are unchecked.", "properties": {"barrier for holes": {"bar": "missed, with an error in a change of 0.63 eV, where 0.5 was allowed and predicting no change gives 1.03", "least_change_taken_as_resolved": "0.65 eV"}}, "failed": {"barrier for electrons": "an error in a change of 1.63 eV, against a bar of 0.50 and 1.60 for predicting no change"}}, "known_limit": "Against 12 measured cases on GaN and SiC, ten of this method's conduction edges were within about 0.8 eV, as often high as low. MgO's was about 3 eV too low, and that of an oxide of Al and Ti 1.5 eV too high. So a change in the barrier for electrons between insulators was no better than predicting none. Where our DFT code holds a lanthanide's 4f shell in the core, it uses pslibrary's PAW files with an added f projector. That projector was set by agreement with VASP, so a repeat in VASP isn't wholly independent.", "caveats": ["The learned potential treated Tb as Y. DFT has Tb with its 4f shell in the core, so the edges leave out any 4f levels.", "By our own rule, a cell is partly crystallised if its cations' strongest Bragg peak is over half a perfect crystal's. Glassy ones have 0.15 to 0.4 of it, and some lie between.", "The hybrid's gaps of these glasses can miss those of real films by about 2 eV either way. Silica's is 9.9 eV against a measured 8.9 (Afanas'ev and Stesmans, 2000), and MgO's barriers on GaN are 2.3 eV for holes and 0.1 for electrons, against a measured 1.2 and 2.8 (Supardan and colleagues, 2019)."], "quench_ps": 13.8, "partly_crystallised": false, "strongest_bragg_peak_of_the_cations": 0.295, "barriers_ev": {"electrons": 0.465, "holes": 2.208}, "r2scan_gap_at_one_k_point_ev": 2.644, "largest_force_left_ev_angstrom": 0.082, "structure_from_learned_potential": {"lattice_angstrom": [[9.228, 5.328, 0.0], [-9.228, 5.328, 0.0], [0.0, 0.0, 46.289]], "sites_fractional": [["Si", 0.002, 0.5012, 0.5904], ["Si", 0.1697, 0.8346, 0.591], ["Si", 0.0018, 0.0038, 0.5937], ["Si", 0.1751, 0.3433, 0.5935], ["Si", 0.3392, 0.6701, 0.5918], ["Si", 0.3352, 0.1705, 0.5908], ["Si", 0.5032, 0.5032, 0.5903], ["Si", 0.6713, 0.8444, 0.5952], ["Si", 0.5017, 0.0016, 0.5918], ["Si", 0.6691, 0.3382, 0.5905], ["Si", 0.8386, 0.6699, 0.5927], ["Si", 0.8392, 0.1736, 0.5932], ["C", 0.1706, 0.6681, 0.5782], ["C", 0.3351, 0.003, 0.5785], ["C", 0.1687, 0.1718, 0.5796], ["C", 0.3377, 0.5046, 0.5776], ["C", 0.504, 0.8368, 0.5785], ["C", 0.5021, 0.3358, 0.5772], ["C", 0.6722, 0.6741, 0.5804], ["C", 0.8362, 0.0056, 0.5794], ["C", 0.6701, 0.1701, 0.5792], ["C", 0.8358, 0.5036, 0.5778], ["C", 0.0029, 0.8368, 0.5788], ["C", 0.0051, 0.3363, 0.5787], ["Si", 0.1675, 0.6668, 0.5374], ["Si", 0.3334, 0.0003, 0.5375], ["Si", 0.1665, 0.1677, 0.5382], ["Si", 0.3336, 0.5006, 0.5374], ["Si", 0.5011, 0.8338, 0.5379], ["Si", 0.5001, 0.3336, 0.537], ["Si", 0.668, 0.669, 0.5384], ["Si", 0.8334, 0.0008, 0.5384], ["Si", 0.6675, 0.1669, 0.5379], ["Si", 0.8336, 0.5008, 0.5373], ["Si", 0.0, 0.8339, 0.5379], ["Si", 0.001, 0.3332, 0.5378], ["C", 0.1667, 0.5, 0.5242], ["C", 0.3333, 0.8333, 0.5242], ["C", 0.1667, 1.0, 0.5242], ["C", 0.3333, 0.3333, 0.5242], ["C", 0.5, 0.6667, 0.5242], ["C", 0.5, 0.1667, 0.5242], ["C", 0.6667, 0.5, 0.5242], ["C", 0.8333, 0.8333, 0.5242], ["C", 0.6667, 1.0, 0.5242], ["C", 0.8333, 0.3333, 0.5242], ["C", 0.0, 0.6667, 0.5242], ["C", 0.0, 0.1667, 0.5242], ["Si", 0.1667, 0.5, 0.4832], ["Si", 0.3333, 0.8333, 0.4832], ["Si", 0.1667, 1.0, 0.4832], ["Si", 0.3333, 0.3333, 0.4832], ["Si", 0.5, 0.6667, 0.4832], ["Si", 0.5, 0.1667, 0.4832], ["Si", 0.6667, 0.5, 0.4832], ["Si", 0.8333, 0.8333, 0.4832], ["Si", 0.6667, 1.0, 0.4832], ["Si", 0.8333, 0.3333, 0.4832], ["Si", 0.0, 0.6667, 0.4832], ["Si", 0.0, 0.1667, 0.4832], ["C", 0.1667, 0.6667, 0.4696], ["C", 0.3333, 0.0, 0.4696], ["C", 0.1667, 0.1667, 0.4696], ["C", 0.3333, 0.5, 0.4696], ["C", 0.5, 0.8333, 0.4696], ["C", 0.5, 0.3333, 0.4696], ["C", 0.6667, 0.6667, 0.4696], ["C", 0.8333, 0.0, 0.4696], ["C", 0.6667, 0.1667, 0.4696], ["C", 0.8333, 0.5, 0.4696], ["C", 0.0, 0.8333, 0.4696], ["C", 0.0, 0.3333, 0.4696], ["Si", 0.1667, 0.6667, 0.4288], ["Si", 0.3333, 0.0, 0.4288], ["Si", 0.1667, 0.1667, 0.4288], ["Si", 0.3333, 0.5, 0.4288], ["Si", 0.5, 0.8333, 0.4288], ["Si", 0.5, 0.3333, 0.4288], ["Si", 0.6667, 0.6667, 0.4288], ["Si", 0.8333, 0.0, 0.4288], ["Si", 0.6667, 0.1667, 0.4288], ["Si", 0.8333, 0.5, 0.4288], ["Si", 0.0, 0.8333, 0.4288], ["Si", 0.0, 0.3333, 0.4288], ["C", 1.0, 0.5, 0.4154], ["C", 0.1667, 0.8333, 0.4154], ["C", 0.0, 0.0, 0.4154], ["C", 0.1667, 0.3333, 0.4154], ["C", 0.3333, 0.6667, 0.4154], ["C", 0.3333, 0.1667, 0.4154], ["C", 0.5, 0.5, 0.4154], ["C", 0.6667, 0.8333, 0.4154], ["C", 0.5, 1.0, 0.4154], ["C", 0.6667, 0.3333, 0.4154], ["C", 0.8333, 0.6667, 0.4154], ["C", 0.8333, 0.1667, 0.4154], ["Si", 1.0, 0.5, 0.3744], ["Si", 0.1667, 0.8333, 0.3744], ["Si", 0.0, 0.0, 0.3744], ["Si", 0.1667, 0.3333, 0.3744], ["Si", 0.3333, 0.6667, 0.3744], ["Si", 0.3333, 0.1667, 0.3744], ["Si", 0.5, 0.5, 0.3744], ["Si", 0.6667, 0.8333, 0.3744], ["Si", 0.5, 1.0, 0.3744], ["Si", 0.6667, 0.3333, 0.3744], ["Si", 0.8333, 0.6667, 0.3744], ["Si", 0.8333, 0.1667, 0.3744], ["C", 0.1667, 0.6667, 0.3608], ["C", 0.3333, 0.0, 0.3608], ["C", 0.1667, 0.1667, 0.3608], ["C", 0.3333, 0.5, 0.3608], ["C", 0.5, 0.8333, 0.3608], ["C", 0.5, 0.3333, 0.3608], ["C", 0.6667, 0.6667, 0.3608], ["C", 0.8333, 0.0, 0.3608], ["C", 0.6667, 0.1667, 0.3608], ["C", 0.8333, 0.5, 0.3608], ["C", 0.0, 0.8333, 0.3608], ["C", 0.0, 0.3333, 0.3608], ["H", 0.1667, 0.6667, 0.3377], ["H", 0.3333, 0.0, 0.3377], ["H", 0.1667, 0.1667, 0.3377], ["H", 0.3333, 0.5, 0.3377], ["H", 0.5, 0.8333, 0.3377], ["H", 0.5, 0.3333, 0.3377], ["H", 0.6667, 0.6667, 0.3377], ["H", 0.8333, 0.0, 0.3377], ["H", 0.6667, 0.1667, 0.3377], ["H", 0.8333, 0.5, 0.3377], ["H", 0.0, 0.8333, 0.3377], ["H", 0.0, 0.3333, 0.3377], ["Si", 0.9939, 0.4993, 0.9993], ["Si", 0.1686, 0.8342, 0.9993], ["Si", 0.9998, 0.005, 0.9981], ["Si", 0.1627, 0.332, 0.9998], ["Si", 0.3288, 0.6643, 0.0012], ["Si", 0.3317, 0.1671, 0.999], ["Si", 0.5018, 0.5023, 0.0011], ["Si", 0.6645, 0.8357, 0.0022], ["Si", 0.4972, 0.0001, 0.9993], ["Si", 0.6658, 0.3387, 1.0], ["Si", 0.8313, 0.6711, 0.9997], ["Si", 0.8328, 0.1692, 0.0], ["C", 0.1629, 0.6651, 0.0136], ["C", 0.3332, 0.0012, 0.0134], ["C", 0.1649, 0.1669, 0.0132], ["C", 0.3316, 0.4987, 0.0131], ["C", 0.4965, 0.8338, 0.014], ["C", 0.4984, 0.3341, 0.0137], ["C", 0.6665, 0.6696, 0.0146], ["C", 0.8334, 0.0025, 0.0134], ["C", 0.6649, 0.1683, 0.0123], ["C", 0.8313, 0.5046, 0.0137], ["C", 0.0002, 0.8372, 0.0118], ["C", 0.9981, 0.3349, 0.0137], ["Si", 0.1657, 0.6662, 0.0543], ["Si", 0.3335, 0.0003, 0.0541], ["Si", 0.1661, 0.1663, 0.054], ["Si", 0.3327, 0.4993, 0.0543], ["Si", 0.4991, 0.8336, 0.0547], ["Si", 0.4996, 0.3332, 0.0543], ["Si", 0.667, 0.6669, 0.0549], ["Si", 0.8342, 0.0008, 0.0544], ["Si", 0.6661, 0.1669, 0.0539], ["Si", 0.8331, 0.5011, 0.0543], ["Si", 0.0002, 0.8344, 0.0537], ["Si", 0.9997, 0.3337, 0.0543], ["C", 0.1667, 0.5, 0.0679], ["C", 0.3333, 0.8333, 0.0679], ["C", 0.1667, 1.0, 0.0679], ["C", 0.3333, 0.3333, 0.0679], ["C", 0.5, 0.6667, 0.0679], ["C", 0.5, 0.1667, 0.0679], ["C", 0.6667, 0.5, 0.0679], ["C", 0.8333, 0.8333, 0.0679], ["C", 0.6667, 1.0, 0.0679], ["C", 0.8333, 0.3333, 0.0679], ["C", 0.0, 0.6667, 0.0679], ["C", 0.0, 0.1667, 0.0679], ["Si", 0.1667, 0.5, 0.1088], ["Si", 0.3333, 0.8333, 0.1088], ["Si", 0.1667, 1.0, 0.1088], ["Si", 0.3333, 0.3333, 0.1088], ["Si", 0.5, 0.6667, 0.1088], ["Si", 0.5, 0.1667, 0.1088], ["Si", 0.6667, 0.5, 0.1088], ["Si", 0.8333, 0.8333, 0.1088], ["Si", 0.6667, 1.0, 0.1088], ["Si", 0.8333, 0.3333, 0.1088], ["Si", 0.0, 0.6667, 0.1088], ["Si", 0.0, 0.1667, 0.1088], ["C", 0.1667, 0.6667, 0.1224], ["C", 0.3333, 0.0, 0.1224], ["C", 0.1667, 0.1667, 0.1224], ["C", 0.3333, 0.5, 0.1224], ["C", 0.5, 0.8333, 0.1224], ["C", 0.5, 0.3333, 0.1224], ["C", 0.6667, 0.6667, 0.1224], ["C", 0.8333, 0.0, 0.1224], ["C", 0.6667, 0.1667, 0.1224], ["C", 0.8333, 0.5, 0.1224], ["C", 0.0, 0.8333, 0.1224], ["C", 0.0, 0.3333, 0.1224], ["Si", 0.1667, 0.6667, 0.1632], ["Si", 0.3333, 0.0, 0.1632], ["Si", 0.1667, 0.1667, 0.1632], ["Si", 0.3333, 0.5, 0.1632], ["Si", 0.5, 0.8333, 0.1632], ["Si", 0.5, 0.3333, 0.1632], ["Si", 0.6667, 0.6667, 0.1632], ["Si", 0.8333, 0.0, 0.1632], ["Si", 0.6667, 0.1667, 0.1632], ["Si", 0.8333, 0.5, 0.1632], ["Si", 0.0, 0.8333, 0.1632], ["Si", 0.0, 0.3333, 0.1632], ["C", 1.0, 0.5, 0.1767], ["C", 0.1667, 0.8333, 0.1767], ["C", 0.0, 0.0, 0.1767], ["C", 0.1667, 0.3333, 0.1767], ["C", 0.3333, 0.6667, 0.1767], ["C", 0.3333, 0.1667, 0.1767], ["C", 0.5, 0.5, 0.1767], ["C", 0.6667, 0.8333, 0.1767], ["C", 0.5, 1.0, 0.1767], ["C", 0.6667, 0.3333, 0.1767], ["C", 0.8333, 0.6667, 0.1767], ["C", 0.8333, 0.1667, 0.1767], ["Si", 1.0, 0.5, 0.2176], ["Si", 0.1667, 0.8333, 0.2176], ["Si", 0.0, 0.0, 0.2176], ["Si", 0.1667, 0.3333, 0.2176], ["Si", 0.3333, 0.6667, 0.2176], ["Si", 0.3333, 0.1667, 0.2176], ["Si", 0.5, 0.5, 0.2176], ["Si", 0.6667, 0.8333, 0.2176], ["Si", 0.5, 1.0, 0.2176], ["Si", 0.6667, 0.3333, 0.2176], ["Si", 0.8333, 0.6667, 0.2176], ["Si", 0.8333, 0.1667, 0.2176], ["C", 0.1667, 0.6667, 0.2312], ["C", 0.3333, 0.0, 0.2312], ["C", 0.1667, 0.1667, 0.2312], ["C", 0.3333, 0.5, 0.2312], ["C", 0.5, 0.8333, 0.2312], ["C", 0.5, 0.3333, 0.2312], ["C", 0.6667, 0.6667, 0.2312], ["C", 0.8333, 0.0, 0.2312], ["C", 0.6667, 0.1667, 0.2312], ["C", 0.8333, 0.5, 0.2312], ["C", 0.0, 0.8333, 0.2312], ["C", 0.0, 0.3333, 0.2312], ["H", 0.1667, 0.6667, 0.2543], ["H", 0.3333, 0.0, 0.2543], ["H", 0.1667, 0.1667, 0.2543], ["H", 0.3333, 0.5, 0.2543], ["H", 0.5, 0.8333, 0.2543], ["H", 0.5, 0.3333, 0.2543], ["H", 0.6667, 0.6667, 0.2543], ["H", 0.8333, 0.0, 0.2543], ["H", 0.6667, 0.1667, 0.2543], ["H", 0.8333, 0.5, 0.2543], ["H", 0.0, 0.8333, 0.2543], ["H", 0.0, 0.3333, 0.2543], ["O", 0.3459, 0.2749, 0.727], ["O", 0.1819, 0.9921, 0.7416], ["O", 0.8529, 0.1961, 0.6289], ["Ta", 0.1875, 0.2841, 0.711], ["O", 0.2515, 0.2111, 0.7824], ["Ta", 0.4889, 0.8694, 0.6585], ["O", 0.7164, 0.2673, 0.7968], ["O", 0.1398, 0.1269, 0.6872], ["O", 0.5261, 0.7707, 0.9181], ["O", 0.1246, 0.2845, 0.9075], ["O", 0.3482, 0.1819, 0.6268], ["O", 0.6773, 0.6886, 0.8031], ["Tb", 0.2436, 0.988, 0.696], ["O", 0.8225, 0.6357, 0.7607], ["O", 0.9966, 0.0018, 0.6282], ["O", 0.7997, 0.2216, 0.8597], ["Tb", 0.4667, 0.3163, 0.9316], ["Tb", 0.0592, 0.0829, 0.8108], ["O", 0.2617, 0.0962, 0.837], ["O", 0.9719, 0.2453, 0.6815], ["O", 0.3254, 0.6632, 0.9654], ["O", 0.6902, 0.0049, 0.8168], ["O", 0.66, 0.8308, 0.9666], ["O", 0.6456, 0.3092, 0.9117], ["O", 0.6908, 0.3391, 0.7325], ["O", 0.4701, 0.1588, 0.6784], ["O", 0.8957, 0.9269, 0.7763], ["O", 0.0926, 0.4398, 0.8582], ["Ta", 0.992, 0.1778, 0.9391], ["O", 0.9995, 0.1225, 0.8556], ["O", 0.5443, 0.3729, 0.775], ["O", 0.0299, 0.8219, 0.6789], ["O", 0.3131, 0.3872, 0.8289], ["O", 0.4638, 0.9967, 0.8398], ["Ta", 0.7477, 0.4328, 0.7711], ["O", 0.496, 0.489, 0.6256], ["O", 0.7817, 0.7702, 0.9083], ["O", 0.522, 0.5172, 0.9658], ["O", 0.9023, 0.5685, 0.9136], ["O", 0.0189, 0.1945, 0.7374], ["Ta", 0.0167, 0.6941, 0.652], ["O", 0.1664, 0.8173, 0.6263], ["O", 0.6735, 0.8695, 0.6303], ["O", 0.6857, 0.83, 0.8625], ["O", 0.2147, 0.7386, 0.8331], ["O", 0.1622, 0.4842, 0.7988], ["Tb", 0.3927, 0.4536, 0.7838], ["O", 0.5542, 0.5177, 0.8583], ["Ta", 0.8161, 0.3959, 0.9324], ["O", 0.4248, 0.6873, 0.8068], ["Ta", 0.6635, 0.6917, 0.9414], ["O", 0.2392, 0.4464, 0.6866], ["O", 0.6377, 0.0126, 0.6812], ["O", 0.9117, 0.8652, 0.835], ["O", 0.3339, 0.1704, 0.9645], ["O", 0.0939, 0.8625, 0.8006], ["O", 0.9932, 0.4992, 0.6257], ["Ta", 0.8328, 0.0022, 0.7442], ["O", 0.5363, 0.5407, 0.9145], ["O", 0.959, 0.2002, 0.7914], ["O", 0.7428, 0.3042, 0.6772], ["O", 0.8363, 0.9254, 0.7102], ["Ta", 0.6344, 0.1712, 0.7108], ["O", 0.9681, 0.4871, 0.9648], ["O", 0.3768, 0.6369, 0.8663], ["O", 0.8422, 0.1715, 0.9644], ["O", 0.8201, 0.6851, 0.9633], ["O", 0.0497, 0.9101, 0.8892], ["Ta", 0.8834, 0.7347, 0.7975], ["O", 0.563, 0.2736, 0.8421], ["Ta", 0.5019, 0.2977, 0.6514], ["O", 0.4549, 0.412, 0.6743], ["O", 0.1787, 0.831, 0.9647], ["Ta", 0.0497, 0.3598, 0.7679], ["Ta", 0.8982, 0.9234, 0.8744], ["O", 0.9065, 0.2968, 0.9156], ["Ta", 0.284, 0.9449, 0.8213], ["O", 0.7437, 0.1178, 0.7341], ["Ta", 0.9841, 0.2654, 0.8785], ["Ta", 0.9157, 0.3518, 0.6597], ["Ta", 0.3669, 0.5168, 0.6546], ["Ta", 0.2447, 0.5831, 0.8343], ["O", 0.2662, 0.8047, 0.913], ["O", 0.6628, 0.347, 0.6261], ["O", 0.6689, 0.3521, 0.9648], ["Tb", 0.8778, 0.0145, 0.6639], ["O", 0.3274, 0.8486, 0.6767], ["O", 0.1993, 0.3762, 0.6285], ["O", 0.9959, 0.0219, 0.9618], ["O", 0.236, 0.4324, 0.7481], ["O", 0.8853, 0.0529, 0.9051], ["O", 0.4514, 0.0754, 0.7293], ["Ta", 0.5502, 0.6609, 0.8806], ["Ta", 0.6553, 0.1637, 0.8313], ["O", 0.4935, 0.9911, 0.6267], ["O", 0.355, 0.6704, 0.6274], ["Ta", 0.3984, 0.8155, 0.9386], ["O", 0.4875, 0.6956, 0.6725], ["O", 0.1433, 0.3168, 0.9645], ["Tb", 0.0489, 0.785, 0.9261], ["O", 0.9343, 0.4367, 0.7592], ["O", 0.3591, 0.2622, 0.8889], ["O", 0.4912, 0.9822, 0.9634], ["O", 0.845, 0.5535, 0.8091], ["Ta", 0.3432, 0.139, 0.7573], ["O", 0.8562, 0.6641, 0.6286], ["Ta", 0.6183, 0.8261, 0.7994], ["O", 0.0092, 0.5453, 0.6764], ["O", 0.3836, 0.0316, 0.7875], ["O", 0.6321, 0.8654, 0.7603], ["Ta", 0.413, 0.3101, 0.8521]]}, "structure_after_r2scan": {"lattice_angstrom": [[9.228, 5.328, 0.0], [-9.228, 5.328, 0.0], [0.0, 0.0, 46.289]], "sites_fractional": [["Si", 0.0016, 0.4982, 0.5905], ["Si", 0.1673, 0.8317, 0.591], ["Si", 0.0007, 0.0011, 0.5937], ["Si", 0.1746, 0.3392, 0.5929], ["Si", 0.3373, 0.6662, 0.5916], ["Si", 0.3377, 0.1684, 0.5914], ["Si", 0.5034, 0.5024, 0.5903], ["Si", 0.6691, 0.8396, 0.5949], ["Si", 0.499, 0.9966, 0.592], ["Si", 0.6697, 0.3353, 0.5906], ["Si", 0.8366, 0.6672, 0.5918], ["Si", 0.836, 0.1688, 0.5922], ["C", 0.1695, 0.6657, 0.5783], ["C", 0.3339, 0.9999, 0.5786], ["C", 0.1697, 0.1686, 0.5799], ["C", 0.3369, 0.5019, 0.5774], ["C", 0.5022, 0.8333, 0.5785], ["C", 0.5031, 0.3349, 0.5777], ["C", 0.6712, 0.6717, 0.5798], ["C", 0.8349, 0.0021, 0.5792], ["C", 0.6671, 0.1661, 0.5789], ["C", 0.8357, 0.501, 0.5777], ["C", 0.0017, 0.8347, 0.5787], ["C", 0.0042, 0.3333, 0.5786], ["Si", 0.1673, 0.6663, 0.5375], ["Si", 0.3331, 0.9998, 0.5377], ["Si", 0.1669, 0.167, 0.5383], ["Si", 0.3336, 0.5002, 0.5373], ["Si", 0.5008, 0.8331, 0.5379], ["Si", 0.5003, 0.3334, 0.5372], ["Si", 0.6678, 0.6685, 0.5382], ["Si", 0.8331, 1.0, 0.5383], ["Si", 0.6665, 0.1659, 0.5378], ["Si", 0.8336, 0.5003, 0.5372], ["Si", 0.9999, 0.8337, 0.5379], ["Si", 0.001, 0.3329, 0.5377], ["C", 0.1667, 0.5, 0.5242], ["C", 0.3333, 0.8333, 0.5242], ["C", 0.1667, 1.0, 0.5242], ["C", 0.3333, 0.3333, 0.5242], ["C", 0.5, 0.6667, 0.5242], ["C", 0.5, 0.1667, 0.5242], ["C", 0.6667, 0.5, 0.5242], ["C", 0.8333, 0.8333, 0.5242], ["C", 0.6667, 1.0, 0.5242], ["C", 0.8333, 0.3333, 0.5242], ["C", 0.0, 0.6667, 0.5242], ["C", 0.0, 0.1667, 0.5242], ["Si", 0.1667, 0.5, 0.4832], ["Si", 0.3333, 0.8333, 0.4832], ["Si", 0.1667, 1.0, 0.4832], ["Si", 0.3333, 0.3333, 0.4832], ["Si", 0.5, 0.6667, 0.4832], ["Si", 0.5, 0.1667, 0.4832], ["Si", 0.6667, 0.5, 0.4832], ["Si", 0.8333, 0.8333, 0.4832], ["Si", 0.6667, 1.0, 0.4832], ["Si", 0.8333, 0.3333, 0.4832], ["Si", 0.0, 0.6667, 0.4832], ["Si", 0.0, 0.1667, 0.4832], ["C", 0.1667, 0.6667, 0.4696], ["C", 0.3333, 0.0, 0.4696], ["C", 0.1667, 0.1667, 0.4696], ["C", 0.3333, 0.5, 0.4696], ["C", 0.5, 0.8333, 0.4696], ["C", 0.5, 0.3333, 0.4696], ["C", 0.6667, 0.6667, 0.4696], ["C", 0.8333, 0.0, 0.4696], ["C", 0.6667, 0.1667, 0.4696], ["C", 0.8333, 0.5, 0.4696], ["C", 0.0, 0.8333, 0.4696], ["C", 0.0, 0.3333, 0.4696], ["Si", 0.1667, 0.6667, 0.4288], ["Si", 0.3333, 0.0, 0.4288], ["Si", 0.1667, 0.1667, 0.4288], ["Si", 0.3333, 0.5, 0.4288], ["Si", 0.5, 0.8333, 0.4288], ["Si", 0.5, 0.3333, 0.4288], ["Si", 0.6667, 0.6667, 0.4288], ["Si", 0.8333, 0.0, 0.4288], ["Si", 0.6667, 0.1667, 0.4288], ["Si", 0.8333, 0.5, 0.4288], ["Si", 0.0, 0.8333, 0.4288], ["Si", 0.0, 0.3333, 0.4288], ["C", 1.0, 0.5, 0.4154], ["C", 0.1667, 0.8333, 0.4154], ["C", 0.0, 0.0, 0.4154], ["C", 0.1667, 0.3333, 0.4154], ["C", 0.3333, 0.6667, 0.4154], ["C", 0.3333, 0.1667, 0.4154], ["C", 0.5, 0.5, 0.4154], ["C", 0.6667, 0.8333, 0.4154], ["C", 0.5, 1.0, 0.4154], ["C", 0.6667, 0.3333, 0.4154], ["C", 0.8333, 0.6667, 0.4154], ["C", 0.8333, 0.1667, 0.4154], ["Si", 1.0, 0.5, 0.3744], ["Si", 0.1667, 0.8333, 0.3744], ["Si", 0.0, 0.0, 0.3744], ["Si", 0.1667, 0.3333, 0.3744], ["Si", 0.3333, 0.6667, 0.3744], ["Si", 0.3333, 0.1667, 0.3744], ["Si", 0.5, 0.5, 0.3744], ["Si", 0.6667, 0.8333, 0.3744], ["Si", 0.5, 1.0, 0.3744], ["Si", 0.6667, 0.3333, 0.3744], ["Si", 0.8333, 0.6667, 0.3744], ["Si", 0.8333, 0.1667, 0.3744], ["C", 0.1667, 0.6667, 0.3608], ["C", 0.3333, 0.0, 0.3608], ["C", 0.1667, 0.1667, 0.3608], ["C", 0.3333, 0.5, 0.3608], ["C", 0.5, 0.8333, 0.3608], ["C", 0.5, 0.3333, 0.3608], ["C", 0.6667, 0.6667, 0.3608], ["C", 0.8333, 0.0, 0.3608], ["C", 0.6667, 0.1667, 0.3608], ["C", 0.8333, 0.5, 0.3608], ["C", 0.0, 0.8333, 0.3608], ["C", 0.0, 0.3333, 0.3608], ["H", 0.1667, 0.6667, 0.3377], ["H", 0.3333, 0.0, 0.3377], ["H", 0.1667, 0.1667, 0.3377], ["H", 0.3333, 0.5, 0.3377], ["H", 0.5, 0.8333, 0.3377], ["H", 0.5, 0.3333, 0.3377], ["H", 0.6667, 0.6667, 0.3377], ["H", 0.8333, 0.0, 0.3377], ["H", 0.6667, 0.1667, 0.3377], ["H", 0.8333, 0.5, 0.3377], ["H", 0.0, 0.8333, 0.3377], ["H", 0.0, 0.3333, 0.3377], ["Si", 0.9943, 0.4994, 0.9986], ["Si", 0.1645, 0.833, 0.9995], ["Si", 0.9977, 0.0017, 0.999], ["Si", 0.1612, 0.3296, 1.0], ["Si", 0.3278, 0.6629, 0.0016], ["Si", 0.3293, 0.1645, 0.9996], ["Si", 0.4993, 0.4988, 0.0019], ["Si", 0.6624, 0.8318, 0.0019], ["Si", 0.4948, 0.9962, 0.9993], ["Si", 0.6638, 0.3355, 0.0007], ["Si", 0.8304, 0.6686, 0.0002], ["Si", 0.8315, 0.1681, 0.9994], ["C", 0.162, 0.6643, 0.0133], ["C", 0.3315, 0.9989, 0.0133], ["C", 0.1633, 0.1652, 0.0136], ["C", 0.3297, 0.4966, 0.0132], ["C", 0.4957, 0.8314, 0.014], ["C", 0.4969, 0.3316, 0.0141], ["C", 0.6651, 0.6671, 0.0147], ["C", 0.8304, 0.0006, 0.0129], ["C", 0.6633, 0.1654, 0.0122], ["C", 0.8309, 0.5022, 0.0135], ["C", 0.9975, 0.8349, 0.0127], ["C", 0.997, 0.334, 0.0132], ["Si", 0.1653, 0.6659, 0.0541], ["Si", 0.3332, 0.9997, 0.054], ["Si", 0.1658, 0.166, 0.0542], ["Si", 0.3322, 0.4988, 0.0544], ["Si", 0.499, 0.8332, 0.0547], ["Si", 0.4994, 0.3327, 0.0546], ["Si", 0.6668, 0.6666, 0.055], ["Si", 0.8333, 0.0005, 0.0542], ["Si", 0.6659, 0.1661, 0.0539], ["Si", 0.8332, 0.5008, 0.0542], ["Si", 0.9996, 0.8339, 0.0539], ["Si", 0.9994, 0.3336, 0.054], ["C", 0.1667, 0.5, 0.0679], ["C", 0.3333, 0.8333, 0.0679], ["C", 0.1667, 1.0, 0.0679], ["C", 0.3333, 0.3333, 0.0679], ["C", 0.5, 0.6667, 0.0679], ["C", 0.5, 0.1667, 0.0679], ["C", 0.6667, 0.5, 0.0679], ["C", 0.8333, 0.8333, 0.0679], ["C", 0.6667, 1.0, 0.0679], ["C", 0.8333, 0.3333, 0.0679], ["C", 0.0, 0.6667, 0.0679], ["C", 0.0, 0.1667, 0.0679], ["Si", 0.1667, 0.5, 0.1088], ["Si", 0.3333, 0.8333, 0.1088], ["Si", 0.1667, 1.0, 0.1088], ["Si", 0.3333, 0.3333, 0.1088], ["Si", 0.5, 0.6667, 0.1088], ["Si", 0.5, 0.1667, 0.1088], ["Si", 0.6667, 0.5, 0.1088], ["Si", 0.8333, 0.8333, 0.1088], ["Si", 0.6667, 1.0, 0.1088], ["Si", 0.8333, 0.3333, 0.1088], ["Si", 0.0, 0.6667, 0.1088], ["Si", 0.0, 0.1667, 0.1088], ["C", 0.1667, 0.6667, 0.1224], ["C", 0.3333, 0.0, 0.1224], ["C", 0.1667, 0.1667, 0.1224], ["C", 0.3333, 0.5, 0.1224], ["C", 0.5, 0.8333, 0.1224], ["C", 0.5, 0.3333, 0.1224], ["C", 0.6667, 0.6667, 0.1224], ["C", 0.8333, 0.0, 0.1224], ["C", 0.6667, 0.1667, 0.1224], ["C", 0.8333, 0.5, 0.1224], ["C", 0.0, 0.8333, 0.1224], ["C", 0.0, 0.3333, 0.1224], ["Si", 0.1667, 0.6667, 0.1632], ["Si", 0.3333, 0.0, 0.1632], ["Si", 0.1667, 0.1667, 0.1632], ["Si", 0.3333, 0.5, 0.1632], ["Si", 0.5, 0.8333, 0.1632], ["Si", 0.5, 0.3333, 0.1632], ["Si", 0.6667, 0.6667, 0.1632], ["Si", 0.8333, 0.0, 0.1632], ["Si", 0.6667, 0.1667, 0.1632], ["Si", 0.8333, 0.5, 0.1632], ["Si", 0.0, 0.8333, 0.1632], ["Si", 0.0, 0.3333, 0.1632], ["C", 1.0, 0.5, 0.1767], ["C", 0.1667, 0.8333, 0.1767], ["C", 0.0, 0.0, 0.1767], ["C", 0.1667, 0.3333, 0.1767], ["C", 0.3333, 0.6667, 0.1767], ["C", 0.3333, 0.1667, 0.1767], ["C", 0.5, 0.5, 0.1767], ["C", 0.6667, 0.8333, 0.1767], ["C", 0.5, 1.0, 0.1767], ["C", 0.6667, 0.3333, 0.1767], ["C", 0.8333, 0.6667, 0.1767], ["C", 0.8333, 0.1667, 0.1767], ["Si", 1.0, 0.5, 0.2176], ["Si", 0.1667, 0.8333, 0.2176], ["Si", 0.0, 0.0, 0.2176], ["Si", 0.1667, 0.3333, 0.2176], ["Si", 0.3333, 0.6667, 0.2176], ["Si", 0.3333, 0.1667, 0.2176], ["Si", 0.5, 0.5, 0.2176], ["Si", 0.6667, 0.8333, 0.2176], ["Si", 0.5, 1.0, 0.2176], ["Si", 0.6667, 0.3333, 0.2176], ["Si", 0.8333, 0.6667, 0.2176], ["Si", 0.8333, 0.1667, 0.2176], ["C", 0.1667, 0.6667, 0.2312], ["C", 0.3333, 0.0, 0.2312], ["C", 0.1667, 0.1667, 0.2312], ["C", 0.3333, 0.5, 0.2312], ["C", 0.5, 0.8333, 0.2312], ["C", 0.5, 0.3333, 0.2312], ["C", 0.6667, 0.6667, 0.2312], ["C", 0.8333, 0.0, 0.2312], ["C", 0.6667, 0.1667, 0.2312], ["C", 0.8333, 0.5, 0.2312], ["C", 0.0, 0.8333, 0.2312], ["C", 0.0, 0.3333, 0.2312], ["H", 0.1667, 0.6667, 0.2543], ["H", 0.3333, 0.0, 0.2543], ["H", 0.1667, 0.1667, 0.2543], ["H", 0.3333, 0.5, 0.2543], ["H", 0.5, 0.8333, 0.2543], ["H", 0.5, 0.3333, 0.2543], ["H", 0.6667, 0.6667, 0.2543], ["H", 0.8333, 0.0, 0.2543], ["H", 0.6667, 0.1667, 0.2543], ["H", 0.8333, 0.5, 0.2543], ["H", 0.0, 0.8333, 0.2543], ["H", 0.0, 0.3333, 0.2543], ["O", 0.3218, 0.2183, 0.724], ["O", 0.1655, 0.9534, 0.7447], ["O", 0.8406, 0.1842, 0.6279], ["Ta", 0.1732, 0.2526, 0.7126], ["O", 0.2436, 0.1827, 0.7827], ["Ta", 0.4631, 0.842, 0.6576], ["O", 0.7025, 0.2242, 0.7961], ["O", 0.0941, 0.0911, 0.6886], ["O", 0.527, 0.7432, 0.918], ["O", 0.1293, 0.2531, 0.9068], ["O", 0.3633, 0.18, 0.627], ["O", 0.6661, 0.6315, 0.8035], ["Tb", 0.2161, 0.9645, 0.6977], ["O", 0.8203, 0.5925, 0.7635], ["O", 0.9922, 0.998, 0.6282], ["O", 0.7978, 0.1841, 0.8596], ["Tb", 0.4699, 0.2871, 0.9316], ["Tb", 0.0496, 0.0371, 0.8113], ["O", 0.259, 0.0606, 0.8372], ["O", 0.9295, 0.2367, 0.6811], ["O", 0.3265, 0.6594, 0.9657], ["O", 0.6844, 0.9714, 0.8159], ["O", 0.6506, 0.8181, 0.9662], ["O", 0.6316, 0.2305, 0.9162], ["O", 0.6901, 0.3041, 0.732], ["O", 0.439, 0.1179, 0.6803], ["O", 0.858, 0.8897, 0.7804], ["O", 0.0955, 0.4002, 0.8561], ["Ta", 0.0005, 0.1706, 0.9391], ["O", 0.0007, 0.0838, 0.856], ["O", 0.5317, 0.3269, 0.773], ["O", 0.0096, 0.8021, 0.679], ["O", 0.3202, 0.3597, 0.8296], ["O", 0.4599, 0.9631, 0.8402], ["Ta", 0.7388, 0.387, 0.7703], ["O", 0.5004, 0.4984, 0.6255], ["O", 0.7647, 0.7353, 0.907], ["O", 0.5166, 0.5075, 0.9664], ["O", 0.8578, 0.5123, 0.9138], ["O", 0.9967, 0.1563, 0.7395], ["Ta", 0.0046, 0.6829, 0.6511], ["O", 0.1578, 0.8119, 0.6264], ["O", 0.6662, 0.8584, 0.6302], ["O", 0.6823, 0.7973, 0.8615], ["O", 0.215, 0.7016, 0.834], ["O", 0.1807, 0.4601, 0.7977], ["Tb", 0.3964, 0.4298, 0.7847], ["O", 0.558, 0.4815, 0.8597], ["Ta", 0.8044, 0.3486, 0.9344], ["O", 0.4398, 0.658, 0.8097], ["Ta", 0.6546, 0.6715, 0.9424], ["O", 0.2326, 0.4055, 0.6862], ["O", 0.6162, 0.9879, 0.6808], ["O", 0.9021, 0.8192, 0.8368], ["O", 0.3283, 0.1664, 0.9652], ["O", 0.0842, 0.8225, 0.8021], ["O", 0.9933, 0.494, 0.6261], ["Ta", 0.8054, 0.9621, 0.7435], ["O", 0.5362, 0.5112, 0.9155], ["O", 0.9647, 0.1788, 0.7968], ["O", 0.6919, 0.2776, 0.6761], ["O", 0.8117, 0.891, 0.7095], ["Ta", 0.61, 0.1305, 0.7099], ["O", 0.9739, 0.4933, 0.9635], ["O", 0.3751, 0.5985, 0.8682], ["O", 0.8416, 0.1786, 0.9632], ["O", 0.8183, 0.6783, 0.9637], ["O", 0.0342, 0.8612, 0.8921], ["Ta", 0.8723, 0.6806, 0.8017], ["O", 0.5623, 0.2394, 0.8423], ["Ta", 0.5118, 0.2715, 0.6545], ["O", 0.4608, 0.3926, 0.6731], ["O", 0.1621, 0.8287, 0.9651], ["Ta", 0.0471, 0.3225, 0.7703], ["Ta", 0.8925, 0.8881, 0.8766], ["O", 0.9228, 0.284, 0.914], ["Ta", 0.2777, 0.906, 0.8221], ["O", 0.7138, 0.0695, 0.7344], ["Ta", 0.9836, 0.23, 0.8773], ["Ta", 0.8745, 0.3364, 0.6576], ["Ta", 0.3644, 0.4956, 0.654], ["Ta", 0.2553, 0.552, 0.8346], ["O", 0.268, 0.777, 0.9148], ["O", 0.6749, 0.34, 0.6265], ["O", 0.6667, 0.3439, 0.9654], ["Tb", 0.8627, 0.0047, 0.6628], ["O", 0.3021, 0.8203, 0.676], ["O", 0.2004, 0.3669, 0.6281], ["O", 0.9914, 0.0174, 0.9632], ["O", 0.2288, 0.3897, 0.7479], ["O", 0.885, 0.0285, 0.905], ["O", 0.4383, 0.0419, 0.7309], ["Ta", 0.5544, 0.6277, 0.8809], ["Ta", 0.6516, 0.1255, 0.8314], ["O", 0.4847, 0.9792, 0.6271], ["O", 0.3486, 0.6615, 0.6276], ["Ta", 0.4126, 0.8058, 0.9386], ["O", 0.4684, 0.6742, 0.6734], ["O", 0.1424, 0.3131, 0.9644], ["Tb", 0.0381, 0.7233, 0.9277], ["O", 0.9283, 0.3955, 0.7614], ["O", 0.3604, 0.2246, 0.8891], ["O", 0.4883, 0.973, 0.9634], ["O", 0.8394, 0.5045, 0.8123], ["Ta", 0.3316, 0.1029, 0.7589], ["O", 0.8492, 0.6596, 0.6278], ["Ta", 0.6358, 0.794, 0.7993], ["O", 0.9609, 0.5211, 0.6764], ["O", 0.3715, 0.9929, 0.788], ["O", 0.61, 0.8138, 0.7604], ["Ta", 0.4132, 0.2755, 0.8524]]}, "definitions": "The barrier for holes is the channel's valence edge less the insulator's, and that for electrons is the insulator's conduction edge less the channel's. By our own rule, the glass's valence edge passes over one filled level for every 20 anions, which in oxides usually puts it 0.2 to 0.7 eV under the highest, and with nitrogen can put it further. Its conduction edge passes over up to as many empty levels that are spread over fewer than ten atoms.", "run_times": ["r²SCAN and HSE06 on the channel's crystal in our DFT code (8 atoms): 8 s on 16 vCPUs (Intel Xeon).", "melt, quench and vibrations of the glass with PET-MAD, 6 runs (99 atoms): 1,181 to 1,871 s each on 4 vCPUs (AMD EPYC, Intel Xeon).", "r²SCAN relaxation of the glass in our DFT code, 6 runs (99 atoms): 230 to 489 s each on 16 vCPUs (AMD EPYC, Intel Xeon).", "levels of the glass in our DFT code, once with HSE06 and twice with dielectric-dependent PBE0, 6 runs (99 atoms): 215 to 563 s each on 16 vCPUs (AMD EPYC, Intel Xeon).", "melt and quench of the insulator on the channel with PET-MAD, 10 runs (279 atoms): 994 to 2,806 s each on 16 vCPUs (AMD EPYC).", "r²SCAN relaxation of the stack in our DFT code, 10 runs (375 atoms): 221 to 491 s each on 16 vCPUs (AMD EPYC, Intel Xeon)."]}